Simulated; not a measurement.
{"formula": "Ag3Cu2F7", "space_group": "I4/mmm", "property": "band gap", "method": {"name": "HSE06, without phonons or spin–orbit coupling", "program": "dft", "known_error": "In our tests on 44 magnetic insulators of 3d metals, HSE06 missed the measured gap, mostly an edge of absorption, by 0.7 eV on average, and was usually too wide."}, "notes": ["Coordinates of k are in the reciprocal axes of the conventional cell.", "The remaining notes are on the crystal's structure and ground state.", "Without a U, r²SCAN can turn an insulating oxide or halide with moments into a metal.", "r²SCAN can give a metal moments that are too large, or that the real one lacks, and can choose the wrong order."], "caution": "The crystal's structure or ground state is in some doubt; see the notes after the results.", "values": {"band_gap_eV": 2.18, "gap_type": "indirect", "valence_top_at": "zone-boundary point k = (0.5, 0.5, 0)", "conduction_bottom_at": "Γ", "least_direct_gap_eV": 3.6, "least_direct_gap_at": "zone-boundary point k = (0.5, 0.5, 0.5)", "sizes_of_the_largest_moments_within_atomic_spheres_μB": {"Cu": 0.83}}, "structure": {"cell": {"a": 4.031, "c": 19.223}, "sites": [["Ag", "2a", 0, 0, 0], ["Ag", "4e", 0, 0, 0.1826], ["Cu", "4e", 0, 0, 0.3999], ["F", "2b", 0, 0, 0.5], ["F", "4e", 0, 0, 0.3005], ["F", "8g", 0, 0.5, 0.0965]], "relaxed_in": "r²SCAN", "starting_structure": "a calculated one from the Alexandria database"}, "ground_state": {"method": "r²SCAN", "program": "dft", "energy_above_hull_meV_per_atom": 51, "band_gap_eV": 0.0, "magnetic_order": "antiferromagnetic"}, "notes_on_the_results": {"notes": ["The structure was relaxed as a metal's, since r²SCAN leaves it no gap.", "The remaining notes are on the crystal's structure and ground state.", "The Cu ions lie on a symmetry axis and, by a rough count from the net moment, may have their d level partly filled, and no run started from a Jahn–Teller distortion that alternates from ion to ion. So r²SCAN could have missed a gap that needs such a distortion, or an order of the orbitals or charges."]}, "run_times": {"this_property": ["HSE06 single point with band energies (12 atoms, 147 k-points, bands at 3 k-points, spin-polarised): 2.2 min on 16 vCPUs (AMD EPYC)."]}}